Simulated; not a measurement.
{"formula": "NbSeSCl2", "space_group": "P-1", "property": "orbital make-up of the electronic states", "method": {"name": "r²SCAN+rVV10, with Löwdin's projections of the states", "program": "our DFT code", "known_error": "In our tests on 61 crystals, our DFT code and VASP agreed within 0.05 eV on a centre and 1 point on a share nine times in ten, but another choice of orbitals often changes a share by 10 to 60% of itself, and typically moves a centre by 0.1 eV, or by 0.3 for an early metal's d and 0.7 for a metal's p."}, "notes": ["Our DFT code projects the states on free atoms' orbitals, made orthogonal by Löwdin's method, and our own script averages over energy, so counts and shares are approximate.", "A shell's centre is the mean energy of the middle 80% of its filled states, over all its element's atoms, and its marks are the means around their 10% and 90% points. Its count includes its share of the bonds, so a formally empty shell has one too.", "Energies are from the valence-band top, and states are counted down to −17 eV. A shell may have gaps between its marks, so its centre is a mean and needn't be a level. Weight in a distant band can pull a mark far out, and the centre too.", "The shares of the highest filled and the lowest empty state are means over any states that are degenerate with them. Those within 0.3 eV can differ, since a flatter band nearby can outweigh that state.", "The rest of the states lies in shells that aren't named, such as most elements' outer s, or in no orbital, as between the atoms. Most metals' empty p shells aren't projected on, so their neighbours' counts and shares take in part of that weight.", "These states are calculated without spin–orbit coupling, which would split Se 4p.", "The remaining notes are on the crystal's structure and ground state.", "The gap in r²SCAN+rVV10 is typically 20 to 30% too narrow, by our tests."], "structure": {"cell": {"a": 6.29, "b": 6.442, "c": 7.3, "alpha": 67.18, "beta": 67.19, "gamma": 60.82}, "sites": [["Nb", "2i", 0.1275, 0.2433, -0.0001], ["Se", "2i", 0.0754, 0.6003, 0.6644], ["S", "2i", 0.2535, 0.4619, 0.1281], ["Cl", "2i", 0.1707, 0.9802, 0.7809], ["Cl", "2i", 0.4155, 0.8526, 0.2197]], "relaxed_in": "r²SCAN+rVV10", "starting_structure": "a calculated one, made by putting other elements into a structure from the Materials Project or the Crystallography Open Database and relaxing it with the learned potential PET-OMat"}, "values": {"filled_shells": {"Nb 4d": {"electrons_per_atom": 3.9, "centre_eV": null, "lower_mark_eV": null, "upper_mark_eV": -0.2}, "Se 4p": {"electrons_per_atom": 4.0, "centre_eV": -3.56, "lower_mark_eV": null, "upper_mark_eV": -1.2}, "S 3p": {"electrons_per_atom": 4.1, "centre_eV": -3.95, "lower_mark_eV": null, "upper_mark_eV": -1.4}, "Cl 3p": {"electrons_per_atom": 5.4, "centre_eV": -3.59, "lower_mark_eV": -5.4, "upper_mark_eV": -2.0}}, "shares_within_0.3_eV_of_the_valence_band_top_percent": {"Nb 4d": 71, "Cl 3p": 14, "S 3p": 8, "Se 4p": 4, "the rest": 3}, "shares_within_0.3_eV_of_the_conduction_band_bottom_percent": {"Nb 4d": 32, "Se 4p": 29, "S 3p": 29, "Cl 3p": 2, "the rest": 7}, "shares_of_the_highest_filled_state_percent": {"Nb 4d": 69, "Cl 3p": 14, "S 3p": 7, "Se 4p": 7, "the rest": 3}, "shares_of_the_lowest_empty_state_percent": {"Se 4p": 44, "S 3p": 33, "Nb 4d": 17, "Cl 3p": 1, "the rest": 6}}, "ground_state": {"method": "r²SCAN+rVV10", "program": "our DFT code", "energy_above_hull_meV_per_atom": 1, "magnetic_order": "none"}, "notes_on_the_results": {"notes": ["Part of Nb 4d lies far down, among the s bands, which pull its lower mark down to −10.1 eV, and can pull its centre too, which comes out at −3.26 eV, so neither is given as a value.", "Part of Se 4p lies far down, among the s bands, which pull its lower mark down to −7.0 eV, so that isn't given as a value.", "Part of S 3p lies far down, among the s bands, which pull its lower mark down to −7.0 eV, so that isn't given as a value."]}, "run_times": {"this_property": ["Our DFT code, r²SCAN+rVV10 single point with density of states (10 atoms, 100 k-points, 990-point k-mesh for the density of states): 62 s on 16 vCPUs (Intel Xeon)."]}}